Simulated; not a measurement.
{"title": "Electromigration: the electrons' wind on dissolved Ir as it jumps into a vacancy of Rh", "method": "Plane-wave PAW DFT, at 570 eV with a Fermi–Dirac smearing of 0.1 eV and no spin–orbit coupling, in a cell of 64 sites at the cold lattice. r²SCAN relaxed this named jump's ends, from shaken starts, and its path, by a nudged elastic band of five images, and searched its start and top for lower electronic states. Other routes through the crystal weren't searched here. On a spline through that band, and with no further relaxation, 9 images (half of them by symmetry) gave self-consistent Hamiltonians on 5×5×5 k-points, which the program projected on s, p and d orbitals on 2×2×2. The highest energy is that of a parabola through the top three. The wind is from our own script, and not from that program. It sets each Hamiltonian into the infinite crystal, solves for the scattered waves at the Fermi level (broadened by 0.06 eV) to all orders, fills them as a current would with one relaxation time for all, and sums their work on the atom and its yielding neighbours. Between images it interpolates the Hamiltonians by a cubic, and takes more points of that wherever the force peaks. PBEsol, RPBE and LAK take the same path, scaled to each one's own volume of the crystal, and start from the same spin state. This is a jump in the bulk, whereas atoms in a thin line mostly move along its boundaries and faces. LAK's energies aren't given.", "our tests": "From cells of 64 sites to ones of 108 or 125, r²SCAN's K changed by 1 to 11% for the own atoms of Al, Cu and Mo, by 9 µΩ·cm (over half of a value near zero) for Rh's, and by 40% for Ni in NiAl. From about 100 sites to twice as many, it changed by 7% for that jump and by 4% for one of Al in CuAl2. Twice as many images changed it by 2% or less for Mn in Cu and Nb in Al3Nb, by 3 and 12 µΩ·cm (17% and nearly all, of values near zero) for Ir in IrAl and Rh in RhSi, and by 6 to 48% for Co in Cu, Rh, Ir, W and Co2Si, whose electronic state seems to switch on the way. A band of 11 images changed it by at most 5% in five crooked jumps, and twice the broadening raised Mo's by 11%. On unrelaxed jumps in PBEsol, a rough second route through the program's own linear response gave the force at the top within about 15% in Cu and Al and 35% in Mo. The single relaxation time is untested, and matters most where electrons and holes nearly cancel.", "lab check": "This method missed its lab check. Against 14 firmly measured effective charges times resistivities, nearly all in noble or simple metals, the main method had the wrong sign in 1 (sodium, whose cold cell distorted), and erred by a factor of 1.7 on average, with a wrong sign counted as tenfold. Against 14 less certain ones it had the wrong sign in 4, and the factor was 3.3. In transition metals its sign was wrong in 3 of 4. Most measurements include the direct force, and laboratories differ severalfold. We found none for Ru, Mo, Rh, Ir, W or a compound.", "host": {"formula": "Rh", "structure": "fcc", "space group": "Fm-3m (225)", "a, b and c in r²SCAN, Å": [3.802, 3.802, 3.802]}, "jump": {"sites": "from the Rh site to another", "length, Å": 2.69, "in units of a, b and c": [0.0, 0.5, 0.5]}, "result": {"about": "K is the current's work over the whole jump, divided by the jump's length, the charge e and the current density. It's negative where the atom is pushed along the electrons' flow, towards the anode, and K over the metal's resistivity is the wind's part of this jump's effective charge Z*. The field's direct force isn't in it. An element's measured Z* combines all the jumps that carry it through the crystal, and a solute's also has the flow of vacancies around it.", "the wind's coefficient K, in µΩ·cm, for a current along the jump": {"r²SCAN": 0, "PBEsol": 9, "RPBE": 7, "LAK": -12}, "K with the Fermi level 0.05 eV lower and higher, in r²SCAN": [4, -3], "direction": "The direction is uncertain, as a value lies within 20 µΩ·cm of zero or changes sign with the Fermi level. K's real sign may be the opposite, since this method often had the wrong sign against the few, uncertain measurements in transition metals.", "the size of its mean force at 10 MA/cm², in r²SCAN, eV/µm": 0.0, "the highest energy over the start, with no current, eV": {"r²SCAN": 2.28, "PBEsol": 2.4, "RPBE": 2.09}, "rates": {"about": "The common logarithm of (kT/h) exp(−E/kT), per second, for this jump once the vacancy is there, with the highest energy as E. The prefactor is assumed, so it may be a power of ten or two off. In our tests, larger cells changed such barriers by up to 7%, or by up to about 2.5 powers of ten at 105 °C.", "105 °C": {"r²SCAN": -17.5, "PBEsol": -19.1, "RPBE": -15.0}, "400 °C": {"r²SCAN": -3.9, "PBEsol": -4.8, "RPBE": -2.5}}}, "along the path, in r²SCAN": {"the atom's progress along the jump at each image, Å": [0.0, 0.29, 0.62, 0.98, 1.34, 1.71, 2.07, 2.4, 2.68], "energy at each image, eV": [0.0, 0.31, 1.08, 1.96, 2.28, 1.96, 1.08, 0.31, 0.0], "K in each stretch between images, µΩ·cm": [-57, -37, 3, 73, 73, 3, -37, -57], "its nearest atoms in r²SCAN, Å": {"at the start": ["4 Rh at 2.66", "2 Rh at 2.67", "5 Rh at 2.69"], "at the top": ["4 Rh at 2.49", "4 Rh at 2.87"]}, "the whole defect's resistivity, µΩ·cm per at.%": {"by our script, with Ziman's formula, along the jump": {"at the start": 3.36, "at the middle image": 5.89}, "at the start, as a mean over directions": {"by that formula": 3.42, "by the program's own solver, in r²SCAN": 3.42}}}, "series": ["The electrons' wind on dissolved Ir in conductors for wiring", "The electrons' wind on atoms that jump 2.69 Å into a vacancy of Rh"], "structures, in r²SCAN": {"crystal": {"primitive vectors, Å": [[0.0, 1.9011, 1.9011], [1.9011, 0.0, 1.9011], [1.9011, 1.9011, 0.0]], "atoms, Å": ["Rh 0 0 0"], "supercell, in primitive vectors": [[4, 0, 0], [0, 4, 0], [0, 0, 4]]}, "the jump's two sites, Å": [[0.0, 0.0, 0.0], [0.0, 1.9011, 1.9011]], "the atom and its nearest at the start, from its first site": ["Ir 0 0.003 0.004", "Rh 1.869 1.897 0.023", "Rh 1.869 0.023 1.897", "Rh -1.869 0.024 1.897", "Rh -1.868 1.897 0.024", "Rh 0 -1.88 1.898", "Rh 0 1.898 -1.88", "Rh -1.901 -1.893 0.002", "Rh -1.9 0.002 -1.893", "Rh 1.901 0.002 -1.894", "Rh 1.901 -1.894 0.001", "Rh 0 -1.896 -1.896", "Rh 0 0.019 3.796", "Rh 0 3.795 0.018", "Rh -3.803 0.003 0.003", "Rh 3.804 0.003 0.003", "Rh 0 -3.807 0", "Rh 0 -0.001 -3.807"], "the atom and its nearest at the top, from its first site": ["Ir 0 0.95 0.951", "Rh 2.07 -0.023 1.922", "Rh -2.07 -0.022 1.924", "Rh -2.07 1.924 -0.021", "Rh 2.07 1.923 -0.022", "Rh 0 1.836 -1.78", "Rh 0 0.066 3.681", "Rh -0.001 -1.782 1.837", "Rh 0.001 3.683 0.064", "Rh -1.896 -1.869 -0.011", "Rh -1.896 -0.011 -1.869", "Rh 1.896 3.77 1.912", "Rh 1.896 1.912 3.77", "Rh -1.896 3.77 1.912", "Rh 1.896 -1.869 -0.011", "Rh -1.897 1.912 3.771", "Rh 1.897 -0.011 -1.87", "Rh 0 3.775 3.775", "Rh 0 -1.874 -1.874"]}, "run_times": ["r²SCAN relaxation of the perfect crystal (1 atoms): 4 s on 8 vCPUs (AMD EPYC).", "r²SCAN relaxations and nudged elastic band in the DFT code (63 atoms): 3,872 s on 16 vCPUs (AMD EPYC).", "r²SCAN single points along a jump, with their models in local orbitals, in the DFT code (63 atoms): 1,796 s on 16 vCPUs (Intel Xeon).", "PBEsol stresses of the perfect crystal, for its volume, in the DFT code (1 atoms): 6 s on 8 vCPUs (AMD EPYC).", "PBEsol single points along a jump, with their models in local orbitals, in the DFT code (63 atoms): 1,416 s on 16 vCPUs (Intel Xeon 6975P-C).", "RPBE stresses of the perfect crystal, for its volume, in the DFT code (1 atoms): 6 s on 8 vCPUs (AMD EPYC).", "RPBE single points along a jump, with their models in local orbitals, in the DFT code (63 atoms): 1,178 s on 16 vCPUs (Intel Xeon Platinum 8488C).", "LAK stresses of the perfect crystal, for its volume, in the DFT code (1 atoms): 7 s on 8 vCPUs (AMD EPYC).", "LAK single points along a jump, with their models in local orbitals, in the DFT code (64 atoms): 6,741 s on 16 vCPUs (Intel Xeon).", "r²SCAN residual resistivity in the DFT code (63 atoms): 160 s on 16 vCPUs (AMD EPYC)."]}